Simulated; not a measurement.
{"series": "Me-amd* + HCOOH* → HMe-amd* + HCOO* (HMe-amd is N,N'-dimethylacetamidine, C4H10N2) (Me-amd is N,N'-dimethylacetamidinate, C4H9N2), on the clean faces of conductors", "what_changes": "the face", "about": "These values are gathered from the members' own records, and the series may have further members that aren't given here. A pair of members is compared in the methods that have both. The methods disagree on it if two put it in opposite orders, each by more than any stated margin, and it's otherwise too close to tell if one is within that margin. Signs are counted likewise. A percentage is null where the mean size is within the margin. Agreement between methods doesn't show that they're right.", "quantities": [{"quantity": "the reaction's energy, in eV", "methods_and_checks": ["Plane-wave PAW DFT. rev-vdW-DF2 made the structures and vibrations, from starts that learned potentials proposed, and r²SCAN+rVV10, optB88-vdW and RPBE are single points on those structures. optB88-vdW is close kin to rev-vdW-DF2, so their agreement shows little, and RPBE has no dispersion, so it binds large fragments too weakly. A star marks what is adsorbed. Each fragment is alone in its cell on a clean face, where a film that grows is crowded and rough. Energies are electronic, with no zero-point energy unless they say so. Against 9 binding energies of H, O and small molecules on Ru, Rh and Ir, derived from measurements, the mean absolute error was 0.33 eV (29% of the mean size) in rev-vdW-DF2, 0.49 (43%) in r²SCAN+rVV10, 0.33 (29%) in optB88-vdW and 0.29 (25%) in RPBE. In rev-vdW-DF2, all of them were too strong. RPBE's error is mostly that of NH₃ and two alkanes, which it binds too weakly or not at all. In rev-vdW-DF2, 7 differences between them of over 0.2 eV (0.61 on average) were 25% off, and 100% had the right sign. So rev-vdW-DF2 missed our pass mark (0.2 eV and 25%, with differences under 50% off and 85% right in sign). Trends between faces are barely tested. No measured case had a halogen, a precursor or a large ligand, or was on Mo or a compound."], "members": [{"member": "Co(0001)", "rev-vdW-DF2": -0.44, "r²SCAN+rVV10": -0.44, "optB88-vdW": -0.44, "RPBE": -0.06}, {"member": "Cu(111)", "rev-vdW-DF2": -0.39, "r²SCAN+rVV10": -0.42, "optB88-vdW": -0.43, "RPBE": -0.42}, {"member": "Ir(111)", "rev-vdW-DF2": -0.48, "r²SCAN+rVV10": -0.61, "optB88-vdW": -0.42, "RPBE": 0.02}, {"member": "Ni(111)", "rev-vdW-DF2": -0.43, "r²SCAN+rVV10": -0.54, "optB88-vdW": -0.44, "RPBE": -0.05}, {"member": "Rh(111)", "rev-vdW-DF2": -0.57, "r²SCAN+rVV10": -0.71, "optB88-vdW": -0.54, "RPBE": -0.06}, {"member": "Ru(0001)", "rev-vdW-DF2": -0.72, "r²SCAN+rVV10": -0.82, "optB88-vdW": -0.71, "RPBE": -0.43}, {"member": "Ru(10-11)", "rev-vdW-DF2": -0.56, "r²SCAN+rVV10": -0.52, "optB88-vdW": -0.65, "RPBE": -0.96}, {"member": "Ru(10-15)", "rev-vdW-DF2": -0.86, "r²SCAN+rVV10": -0.82, "optB88-vdW": -0.86, "RPBE": -0.72}], "agreement": {"margin": 0.05, "all methods but RPBE": {"on_each_member's_sign": {"agree": 8, "disagree": 0}, "on_each_pair's_order": {"agree": 18, "disagree": 2, "too_close_to_tell": 8}}, "all methods": {"on_each_member's_sign": {"agree": 6, "disagree": 0, "too_close_to_tell": 2}, "on_each_pair's_order": {"agree": 12, "disagree": 9, "too_close_to_tell": 7}}, "r²SCAN+rVV10 against rev-vdW-DF2": {"on_each_member's_sign": {"agree": 8, "disagree": 0}, "on_each_pair's_order": {"agree": 19, "disagree": 1, "too_close_to_tell": 8}, "mean_difference": -0.0537, "mean_absolute_difference_as_percent_of_the_mean_size": 13.3, "mean_absolute_difference_in_changes_between_members_as_percent_of_their_mean_size": 48.2}, "optB88-vdW against rev-vdW-DF2": {"on_each_member's_sign": {"agree": 8, "disagree": 0}, "on_each_pair's_order": {"agree": 21, "disagree": 0, "too_close_to_tell": 7}, "mean_difference": -0.005, "mean_absolute_difference_as_percent_of_the_mean_size": 5.4, "mean_absolute_difference_in_changes_between_members_as_percent_of_their_mean_size": 28.0}, "RPBE against rev-vdW-DF2": {"on_each_member's_sign": {"agree": 6, "disagree": 0, "too_close_to_tell": 2}, "on_each_pair's_order": {"agree": 15, "disagree": 4, "too_close_to_tell": 9}, "mean_difference": 0.221, "mean_absolute_difference_as_percent_of_the_mean_size": 59.1, "mean_absolute_difference_in_changes_between_members_as_percent_of_their_mean_size": 188.7}}}, {"quantity": "the barrier, as the rise from the reactants to the highest of them, the top and the products, in eV", "methods_and_checks": ["Plane-wave PAW DFT. rev-vdW-DF2 made the structures and vibrations, from starts that learned potentials proposed, and r²SCAN+rVV10, optB88-vdW and RPBE are single points on those structures. optB88-vdW is close kin to rev-vdW-DF2, so their agreement shows little, and RPBE has no dispersion, so it binds large fragments too weakly. A star marks what is adsorbed. Each fragment is alone in its cell on a clean face, where a film that grows is crowded and rough. Energies are electronic, with no zero-point energy unless they say so. Against 15 barriers of small molecules on Ru, Rh, Ir and NiAl, derived from measurements (three are those of functionals that match molecular beams, one of them RPBE), the mean absolute error was 0.41 eV (46% of the mean size) in rev-vdW-DF2, 0.50 (55%) in r²SCAN+rVV10, 0.35 (39%) in optB88-vdW and 0.16 (18%) in RPBE. On average rev-vdW-DF2 put the 7 from the gas 0.56 eV (77%) too low, the 5 splittings on the surface 0.29 eV (31%) too low and the 3 recombinations 0.28 eV (22%) too high. In rev-vdW-DF2, 29 differences between them of over 0.2 eV (0.87 on average) were 58% off, and 86% had the right sign. So rev-vdW-DF2 missed our pass mark (0.2 eV and 25%, with differences under 50% off and 85% right in sign). RPBE met it. Trends between faces are barely tested. No measured case had a halogen, a precursor or a large ligand, or was on Mo or a silicide."], "members": [{"member": "Co(0001)", "rev-vdW-DF2": 0.27, "r²SCAN+rVV10": 0.37, "optB88-vdW": 0.21, "RPBE": 0.41}, {"member": "Cu(111)", "rev-vdW-DF2": 0.0, "r²SCAN+rVV10": 0.0, "optB88-vdW": 0.0, "RPBE": 0.27}, {"member": "Ir(111)", "rev-vdW-DF2": 0.39, "r²SCAN+rVV10": 0.4, "optB88-vdW": 0.36, "RPBE": 0.6}, {"member": "Ni(111)", "rev-vdW-DF2": 0.34, "r²SCAN+rVV10": 0.39, "optB88-vdW": 0.34, "RPBE": 0.73}, {"member": "Rh(111)", "rev-vdW-DF2": 0.29, "r²SCAN+rVV10": 0.24, "optB88-vdW": 0.25, "RPBE": 0.53}, {"member": "Ru(0001)", "rev-vdW-DF2": 0.2, "r²SCAN+rVV10": 0.08, "optB88-vdW": 0.26, "RPBE": 0.61}, {"member": "Ru(10-11)", "rev-vdW-DF2": 0.56, "r²SCAN+rVV10": 0.62, "optB88-vdW": 0.52, "RPBE": 0.56}, {"member": "Ru(10-15)", "rev-vdW-DF2": 0.68, "r²SCAN+rVV10": 0.83, "optB88-vdW": 0.59, "RPBE": 0.5}], "agreement": {"margin": 0.05, "all methods but RPBE": {"on_each_member's_sign": {"agree": 7, "disagree": 0, "too_close_to_tell": 1}, "on_each_pair's_order": {"agree": 21, "disagree": 0, "too_close_to_tell": 7}}, "all methods": {"on_each_member's_sign": {"agree": 7, "disagree": 0, "too_close_to_tell": 1}, "on_each_pair's_order": {"agree": 11, "disagree": 8, "too_close_to_tell": 9}}, "r²SCAN+rVV10 against rev-vdW-DF2": {"on_each_member's_sign": {"agree": 7, "disagree": 0, "too_close_to_tell": 1}, "on_each_pair's_order": {"agree": 23, "disagree": 0, "too_close_to_tell": 5}, "mean_difference": 0.025, "mean_absolute_difference_as_percent_of_the_mean_size": 19.8, "mean_absolute_difference_in_changes_between_members_as_percent_of_their_mean_size": 41.0}, "optB88-vdW against rev-vdW-DF2": {"on_each_member's_sign": {"agree": 7, "disagree": 0, "too_close_to_tell": 1}, "on_each_pair's_order": {"agree": 23, "disagree": 0, "too_close_to_tell": 5}, "mean_difference": -0.025, "mean_absolute_difference_as_percent_of_the_mean_size": 11.7, "mean_absolute_difference_in_changes_between_members_as_percent_of_their_mean_size": 21.2}, "RPBE against rev-vdW-DF2": {"on_each_member's_sign": {"agree": 7, "disagree": 0, "too_close_to_tell": 1}, "on_each_pair's_order": {"agree": 13, "disagree": 7, "too_close_to_tell": 8}, "mean_difference": 0.185, "mean_absolute_difference_as_percent_of_the_mean_size": 67.4, "mean_absolute_difference_in_changes_between_members_as_percent_of_their_mean_size": 93.3}}}]}